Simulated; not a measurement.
{"formula": "CdSnP14", "space_group": "Pnma", "property": "band gap", "method": {"name": "HSE06, without phonons or spin–orbit coupling, but for the values that name the coupling", "program": "dft", "known_error": "In our tests on 150 semiconductors to which it gave 1 to 4 eV, HSE06 missed the measured gap by 0.3 eV on average, and was up to about 1 eV too narrow in ionic ones."}, "notes": ["Whether the gap is direct is left open, since the calculated cell is nearly 3 copies of a smaller one, whose bands it folds together.", "The change that spin–orbit coupling makes to the gap is from HSE06 made self-consistent with it."], "structure": {"cell": {"a": 13.253, "b": 9.841, "c": 11.062}, "sites": [["Cd", "4c", 0.1792, 0.25, -0.0044], ["Sn", "4c", 0.3315, 0.25, 0.6002], ["P", "4c", 0.0267, 0.25, 0.8372], ["P", "4c", 0.0904, 0.25, 0.393], ["P", "4c", 0.3281, 0.25, 0.8439], ["P", "4c", 0.452, 0.25, 0.2237], ["P", "8d", 0.024, 0.5758, 0.8473], ["P", "8d", 0.0594, 0.082, 0.7115], ["P", "8d", 0.0808, 0.5784, 0.4102], ["P", "8d", 0.139, 0.0458, 0.1356], ["P", "8d", 0.18, 0.0763, 0.3251]], "relaxed_in": "r²SCAN", "starting_structure": "a calculated one from the Materials Project"}, "values": {"band_gap_eV": 2.02, "gap_type": null, "least_direct_gap_eV": null, "band_gap_with_spin_orbit_eV": 2.02}, "ground_state": {"method": "r²SCAN", "program": "dft", "energy_above_hull_meV_per_atom": 0, "band_gap_eV": 1.58, "band_gap_with_spin_orbit_eV": 1.58, "magnetic_order": "none"}, "run_times": {"this_property": ["HSE06 single point with band energies, 2 runs (64 atoms, 4 k-points): 53 s (bands at 2 k-points) and 66 s (bands at 9 k-points) on 32 vCPUs (AMD EPYC).", "HSE06+SOC single point with band energies (64 atoms, 4 k-points, bands at 2 k-points): 5.8 min on 32 vCPUs (AMD EPYC).", "Together these used 4.2 vCPU-hours."]}}